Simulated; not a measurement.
{"formula": "MgZnSe2", "space_group": "P3m1", "property": "Seebeck coefficient against doping and temperature", "of": {"carriers": "holes"}, "method": {"name": "Boltzmann equation at a constant relaxation time, on HSE06's bands with spin–orbit coupling, as our own script fitted them to its levels and r²SCAN's", "program": "The DFT code and BoltzTraP2 26.3.1", "known_error": "In our only tests with gaps over 1 eV in r²SCAN, on three oxides and TiCoSb, whose gaps reach 2.2 eV, it fell short of all 14 measured coefficients, typically by a third."}, "notes": ["BoltzTraP2 interpolated the bands from 116 k-points that symmetry leaves distinct, and misses further points near the edges by about 1 meV.", "Each mass is that of one parabolic band with as many holes and the same conductivity or Seebeck coefficient.", "The values without an axis are for grains of all orientations side by side.", "While one sign of carrier conducts, the coefficient depends on how the relaxation time changes with energy, and not on its length. The second set of values has scattering in proportion to the density of states, which in doped crystals missed measurements by more, nearly always falling short, and sometimes had the wrong sign.", "Doping only moves the Fermi level in the static crystal's bands, which is crude at 10²¹ per cm³. Phonon drag and polarons are left out, and whether the crystal can be so doped or so heated isn't calculated.", "The remaining notes are on the crystal's structure and ground state.", "The gap in r²SCAN+rVV10 is typically 20 to 30% too narrow, by our tests."], "caution": "Some of these results are doubtful; see the notes after them.", "values": {"net_doping_per_cm3": [1e+18, 1e+19, 1e+20, 1e+21], "seebeck_coefficient_microvolt_per_K": {"300 K": [503, 312, 156, 45], "600 K": [626, 429, 242, 90], "900 K": [690, 492, 298, 131]}, "seebeck_coefficient_with_scattering_by_density_of_states_microvolt_per_K": {"300 K": [397, 210, 88, 21], "600 K": [534, 339, 166, 46], "900 K": [606, 409, 222, 73]}, "seebeck_coefficient_by_axis_microvolt_per_K": {"a": {"300 K": [492, 302, 150, 47], "600 K": [622, 425, 239, 91], "900 K": [688, 491, 298, 132]}, "c": {"300 K": [554, 359, 176, 41], "600 K": [642, 444, 249, 86], "900 K": [694, 496, 300, 128]}}, "conductivity_over_relaxation_time_1e18_per_ohm_m_s": {"300 K": [0.029, 0.28, 2.5, 22], "600 K": [0.025, 0.25, 2.4, 21], "900 K": [0.023, 0.23, 2.2, 20]}, "conductivity_over_relaxation_time_by_axis_1e18_per_ohm_m_s": {"a": {"300 K": [0.036, 0.35, 2.9, 25], "600 K": [0.029, 0.29, 2.8, 24], "900 K": [0.026, 0.26, 2.6, 23]}, "c": {"300 K": [0.015, 0.15, 1.7, 16], "600 K": [0.017, 0.17, 1.7, 15], "900 K": [0.016, 0.16, 1.6, 14]}}, "fermi_level_below_the_valence_band_top_eV": {"300 K": [-0.08, -0.02, 0.06, 0.24], "600 K": [-0.23, -0.11, 0.02, 0.23], "900 K": [-0.41, -0.23, -0.04, 0.21]}, "conductivity_mass_in_electron_masses": {"300 K": [0.97, 1.0, 1.1, 1.3], "600 K": [1.1, 1.1, 1.2, 1.3], "900 K": [1.2, 1.2, 1.3, 1.4]}, "seebeck_mass_in_electron_masses": {"300 K": [1.1, 1.1, 1.4, 1.5], "600 K": [1.4, 1.4, 1.5, 1.6], "900 K": [1.5, 1.5, 1.6, 1.7]}, "highest_power_factor_over_relaxation_time_1e10_W_per_m_K2_s": {"300 K": 6.7, "600 K": 19, "900 K": 34}, "doping_at_that_power_factor_per_cm3": {"300 K": 2e+20, "600 K": 4e+20, "900 K": 1e+21}, "seebeck_coefficient_at_that_power_factor_microvolt_per_K": {"300 K": 111, "600 K": 136, "900 K": 131}, "gap_of_these_bands_eV": 2.64}, "structure": {"cell": {"a": 4.086, "c": 6.706}, "sites": [["Mg", "1a", 0, 0, 0], ["Zn", "1b", "1/3", "2/3", 0.4989], ["Se", "1a", 0, 0, 0.6157], ["Se", "1b", "1/3", "2/3", 0.1341]], "relaxed_in": "r²SCAN+rVV10", "starting_structure": "a calculated one from the Open Quantum Materials Database"}, "ground_state": {"method": "r²SCAN+rVV10", "program": "dft", "energy_above_hull_meV_per_atom": 33, "magnetic_order": "none"}, "notes_on_the_results": {"notes": ["The bands are r²SCAN's, corrected by a fit to HSE06's own levels at 58 k-points. Near the edges the fit misses a point that is left out of it by about 1 meV, on average.", "The bands have a gap of 2.64 eV, against a gap of 2.16 eV in r²SCAN with spin–orbit coupling.", "Within 0.3 eV of their top, the valence bands have maxima at Γ (one valley) and at Γ (one valley, 0.06 eV lower).", "The highest power factor is sought among the dopings of 10¹⁷ to 10²¹ per cm³ that give the coefficient the carriers' own sign, and leave the Fermi level within 0.5 eV of the gap. At 900 K it is still rising at one of those limits.", "The remaining notes are on the crystal's structure and ground state.", "Another structure of this formula, one from Alexandria in space group Pna2_1, lies 9 meV per atom below the crystal."]}, "run_times": {"this_property": ["r²SCAN single point, 2 runs (4 atoms): 5 s (450 k-points) and 6 s (144 k-points) on 4 vCPUs (AMD EPYC).", "r²SCAN single point with band energies, 2 runs (4 atoms, 144 k-points): 4 s (bands at 4 k-points) and 6 s (bands at 82 k-points) on 4 vCPUs (AMD EPYC).", "r²SCAN+SOC single point with band energies, 5 runs (4 atoms, 144 k-points): from 11 s (bands at 12 k-points) to 18 s (bands at 54 k-points) on 4 vCPUs (AMD EPYC), summing to 72 s.", "Gaussian-process model of a hybrid's correction to the bands, 3 runs: 1 to 2 s each on 4 vCPUs (AMD EPYC), summing to 5 s.", "HSE06+SOC single point with band energies, 2 runs (4 atoms, 75 k-points, light settings): 77 s (bands at 26 k-points) and 87 s (bands at 20 k-points) on 16 vCPUs (AMD EPYC).", "BoltzTraP2, band interpolation and Boltzmann transport (4 atoms, 12 bands, 116 irreducible k-points): 17 s on 4 vCPUs (AMD EPYC).", "BoltzTraP2, band interpolation and search for valleys (4 atoms, 12 bands, 116 irreducible k-points): 18 s on 4 vCPUs (AMD EPYC).", "Together these used 53 vCPU-minutes."]}}